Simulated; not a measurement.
{"formula": "Cs4KZn3F12", "space_group": "Im-3m", "property": "band gap", "method": {"name": "HSE06, without phonons or spin–orbit coupling", "program": "dft", "known_error": "In our tests HSE06 and r²SCAN disagreed on which magnets are half-metals, as on Co₂MnSi and Co₂FeSi, and we have no test of one spin's gap against measurement."}, "notes": ["HSE06 exaggerates a metal's splitting of the spins, and can make a half-metal of one that really has no such gap, or no moments.", "The calculation keeps the crystal's symmetry, so it could miss a gap that needs orbitals or charges to order, or atoms to pair.", "The remaining notes are on the crystal's structure and ground state.", "Without a U, r²SCAN can turn an insulating oxide or halide with moments into a metal.", "r²SCAN can give a metal moments that are too large, or that the real one lacks, and can choose the wrong order."], "caution": "The crystal's structure or ground state is in some doubt; see the notes after the results.", "values": {"band_gap_eV": 0.0, "gap_of_one_spin_eV": 7.82}, "structure": {"cell": {"a": 8.727}, "sites": [["Cs", "8c", 0.25, 0.25, 0.25], ["K", "2a", 0, 0, 0], ["Zn", "6b", 0, 0.5, 0.5], ["F", "12d", 0.25, 0, 0.5], ["F", "12e", 0.2875, 0, 0]], "relaxed_in": "r²SCAN", "starting_structure": "a calculated one from the Alexandria database"}, "ground_state": {"method": "r²SCAN", "program": "dft", "energy_above_hull_meV_per_atom": 12, "band_gap_eV": 0.0, "magnetic_order": "ferromagnetic", "kind_of_order_is_decided_in_this_method": false}, "notes_on_the_results": {"notes": ["It is a half-metal in HSE06: the majority spin has a gap of 7.82 eV, with the Fermi level about 0.8 eV above the gap's lower edge.", "In r²SCAN it is a half-metal too.", "The remaining notes are on the crystal's structure and ground state.", "The ground state's Fermi level lies about 0.1 eV below a gap of about 5.9 eV, with 1 hole between them for every 20 atoms. A functional without exact exchange, or a high symmetry, can spread out a carrier that the real crystal traps."]}, "run_times": {"this_property": ["HSE06 single point with band energies (20 atoms, 4×4×4 k-mesh, bands at 5 k-points, spin-polarised): 35 s on 16 vCPUs (AMD EPYC)."]}}